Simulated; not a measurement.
{"reaction": "[WO₂(HPO₄)(OH)(H₂O)₂]⁻ + H₃PO₄ ⇌ [WO₂(H₂PO₄)₂(OH)(H₂O)]⁻ + H₂O", "what": "Exchange of hydroxide, oxide or water for H₃PO₄, to give W(VI) with 2 × phosphate, at a net charge of −1", "ligand": {"name": "phosphate", "as_a_neutral_molecule": "H₃PO₄", "SMILES_without_its_movable_protons,_and_with_its_donors_numbered": "[O-:1]P([O-:2])([O-:3])=[O:4]"}, "about": "An equilibrium in water at 25 °C and infinite dilution, of the sort that decides what wet etches, cleans and polishes dissolve and keep in solution. A complex here has one central atom, and is given in its lowest form found, with whatever number of bound waters that has. Ions and ligands are crossed to fill series, so many of these species would really precipitate, polymerise or react further, or form too slowly to be seen, and none of that is considered.", "series": ["Exchange of hydroxide, oxide or water for H₃PO₄, to give M(VI) with 2 × phosphate, at a net charge of −1", "Exchange of hydroxide, oxide or water for L, with a charge of 0, to give W(VI) with 2 × L, at a net charge of −1", "Exchange of hydroxide, oxide or water for H₃PO₄, to give W(VI) with n × phosphate, at a net charge of −1", "Exchange of hydroxide, oxide or water for H₃PO₄, to give W(VI) with 2 × phosphate, at a net charge of q"], "method": {"solvent": "There are two models of the water, both inside a continuum. The fuller one gives each solute 12 explicit outer waters, beyond any that are bound to its centre. The other has no outer waters. The continuum has no hydrogen bonds, and hydrates small or highly charged ions too weakly, so without outer waters a reaction that neutralises charge is often too favourable by many powers of ten.", "structures": "The learned potential OrbMol-v2, with a cheap continuum and corrections from DFT, searched the number of bound waters, the donors, the protons' places, the shape and the conformation. The lowest forms were then relaxed in B3LYP-D4 by PySCF, in C-PCM water with SMD's radii, with def2-SVP on H to F, def2-TZVP on heavier atoms (less the main groups' f functions), and diffuse functions on N, chalcogens and halogens. They were ranked by their free energy in ωB97M-V, the main method, less 8 kJ/mol for each bound water, which is our estimate of its gain from outer waters. The lowest was given outer waters, as were any close second and any likely form with one or two more bound waters, which may last only among outer ones. The lowest of those was then taken, by that method and the potential's vibrations, or by DFT's own where those were in doubt. It's used in every method. The model with no outer waters uses the form from which that cluster was begun, which needn't be its own lowest. Except under its clusters, a species is described below as it is with no outer waters.", "outer_waters": "The learned potential searched about 250 arrangements of the outer waters on that form, and B3LYP-D4 relaxed the whole of the likeliest cluster in which the solute keeps its protons and ligands. Its vibrations are from one-sided differences of DFT's forces, less the potential's estimate of their anharmonic error. A solute X has the chemical potential of X(H₂O)₁₂, less that of (H₂O)₁₂ at a twelfth of the liquid's concentration. One minimum so stands for the liquid's many arrangements. Bound waters may come off as it relaxes, which leaves more than 12 outer ones, and those further ones are subtracted at water's own chemical potential. The solute's conformation isn't searched again among the waters, so it may keep an inner hydrogen bond that they would really open. A free ligand, or an ion with only water's ligands, usually has the mean of two or three independent searches. Any CCSD(T) value with outer waters is ωB97M-V's, plus what CCSD(T) changes in the reaction without them, in which each proton is for this counted as H₃O⁺ less H₂O. There is none if a species has another form among the waters.", "free_energies": "All methods share the terms for nuclear motion: a rigid rotor with B3LYP-D4's unscaled harmonic vibrations, from differences of its forces, with Grimme's free-rotor entropy for modes under about 100 cm⁻¹. Small imaginary wavenumbers, which waters' nearly free turns often give, count as real. The terms include the spin's multiplicity and the symmetry number, which for a complex and its clusters is that of its donors on the nearest ideal polyhedron, halved if it's chiral and its ligand isn't. A linear complex has the whole molecule's, if that is larger. Other forms, conformers and orbital degeneracy aren't counted. Solutes are at 1 mol/L, and water is the pure liquid.", "stand_ins": "So it searched again, with a closed-shell element standing in for the centre, for the forms and outer waters of [WO₂(HPO₄)(OH)(H₂O)₂]⁻, and for the forms and outer waters of [WO₂(H₂PO₄)₂(OH)(H₂O)]⁻. DFT relaxed both results with the real element, and the second was taken if it was clearly lower or a new form.", "energies": "Final energies are single points by PySCF, in the def2-TZVPD basis with density fitting, in SMD's continuum of water at 25 °C, with SMD18's radii for Br and I and at least 2 Å for each metal. Elements past Kr have def2's scalar-relativistic core potentials, and there is no other relativity, no spin–orbit coupling and no counterpoise correction. The second continuum is C-PCM, with 1.2 times the van der Waals radii (1.32 Å for H, and at least 2.4 Å for metals) and no surface tensions. The values in a vacuum are on the same structures. There most ions with two or more negative charges don't bind their last electrons, which only the basis holds in. CCSD(T) is a composite estimate of its basis limit in a vacuum, with ωB97M-V's solvation energy added: Hartree–Fock in quadruple zeta, MP2's correlation extrapolated from triple and quadruple zeta (both by PySCF), and Psi4's DLPNO-CCSD(T) less its local MP2 in triple zeta, with its normal cut-offs, but for a tight one on pairs and looser ones on triples. The bases are jun-cc-pV(n+d)Z for H, B to F and Al to Cl, cc-pwCVnZ for the d block, and aug-cc-pwCVnZ less its highest diffuse shell for the heavier p block, with core potentials from Cu on. The d block's outer cores and the heavier p block's d shells are correlated, and other cores are frozen. On 14 small reactions of ours, the local approximation was 0.014 eV (0.6% of their mean size) from canonical CCSD(T) on average, and at most 0.04 eV (3%), and bound every complex a little too weakly. The local approximation can err more for a metal's oxo ions than for other species. On seven such reactions it was within 0.04 eV of canonical CCSD(T) for four, and off by 1.0, 2.2 and 2.3 powers of ten for the rest, the last being for HMnO₄'s pKa with no outer waters, which it puts at −2.0 against the canonical −4.3 (about 50% off).", "water": "With outer waters, a water molecule's chemical potential is the step from (H₂O)₁₂ to (H₂O)₁₃, by the means of about 16 searches of each. Without them, it's that of one molecule in the continuum, at 55.34 mol/L.", "properties": "Charges, spins and Wiberg's bond orders are of ωB97M-V's orbitals in SMD, in intrinsic atomic orbitals that are built on the free atoms' Hartree–Fock orbitals. The frontier levels are that calculation's too, where the lowest empty one is often a diffuse state, and the dipole is about the centre of mass.", "tests": "Of 464 species that were searched again with twice the starts, 13 came out over 14 kJ/mol lower with outer waters, which is 2.5 powers of ten in a constant, and 13 as much higher. The largest fall was 25 kJ/mol. Of 925 searches of outer waters on ions that had several, 1 ended over 25 kJ/mol above their middle one, or the lower of two. Such a stray is left out, but wouldn't be noticed in a complex with a ligand, which nearly always has only one. In 189 reactions with no outer waters, ωB97M-V/def2-QZVPPD was 2.9 kJ/mol from the main method on average (4.2% of their free energies' mean size). In 189 reactions with no outer waters, ωB97M-V by Psi4 was 0.9 kJ/mol from the main method on average (1.3% of their free energies' mean size).", "runs": "The runs below include those on rival forms, whose warnings needn't apply to the forms that are used."}, "results": [{"model": "with 12 outer waters", "equation": "[WO₂(HPO₄)(OH)(H₂O)₂]⁻ + H₃PO₄ ⇌ [WO₂(H₂PO₄)₂(OH)(H₂O)]⁻ + H₂O", "known_error": "We found too few measured constants of this sort to check it. As a rough guide, this is the check of our binding constants. Against 553 binding constants that were measured, or follow from measured constants, ωB97M-V's values with 12 outer waters were 2.5 powers of ten off on average (50% of their mean size), with a mean error of +1.8.", "scatter": "Independent searches of one solute's outer waters scatter by about 6 kJ/mol, which here is a standard deviation of about 1.5 in the value.", "log₁₀ K of exchange": {"ωB97M-V": -1.2, "PBE0-D3(BJ)": -1.8, "r²SCAN-D4": -3.1, "CCSD(T)": -1.4}, "agreement": "The 4 methods agree in sign, and span 1.9, or 158% of ωB97M-V's value. They share the structures and the model of the water, whose errors aren't in that spread."}, {"model": "with no outer waters", "equation": "[WO₂(HPO₄)(OH)(H₂O)₂]⁻ + H₃PO₄ ⇌ [WO₂(H₂PO₄)₂(OH)(H₂O)]⁻ + H₂O", "known_error": "We found too few measured constants of this sort to check it. As a rough guide, this is the check of our binding constants. Against 553 binding constants that were measured, or follow from measured constants, ωB97M-V's values with no outer waters were 9.3 powers of ten off on average (185% of their mean size), with a mean error of +9.3.", "log₁₀ K of exchange": {"ωB97M-V": 6.9, "PBE0-D3(BJ)": 7.3, "r²SCAN-D4": 6.6, "LC-ωPBE-D3(BJ)": 7.8, "CCSD(T)": 6.7}, "agreement": "The 5 methods agree in sign, and span 1.2, or 17% of ωB97M-V's value. They share the structures and the model of the water, whose errors aren't in that spread.", "in_another_continuum": {"ωB97M-V in C-PCM": 9.2}}], "free_energy's_parts_kJ_per_mol": {"ωB97M-V energy in a vacuum": -150.7, "ωB97M-V SMD solvation": 93.0, "B3LYP-D4 nuclear motion, with spin and symmetry": 18.3, "total with no outer waters": -39.4, "ωB97M-V change to the model with outer waters": 46.1, "total with 12 outer waters": 6.7}, "species": [{"species": "[WO₂(HPO₄)(OH)(H₂O)₂]⁻", "spin": "singlet", "coordination_number": 6, "shape": "distorted octahedral", "opposite_each_other": ["H₂O and O", "H₂O and O", "OH and phosphoryl O of HPO₄"], "bonds_to_the_centre": [{"donor": "phosphoryl O of HPO₄", "B3LYP-D4_lengths_Å": [1.971], "ωB97M-V_bond_orders": [0.63]}, {"donor": "O", "B3LYP-D4_lengths_Å": [1.736, 1.737], "ωB97M-V_bond_orders": [1.66, 1.66]}, {"donor": "OH", "B3LYP-D4_lengths_Å": [1.929], "ωB97M-V_bond_orders": [0.79]}, {"donor": "H₂O", "B3LYP-D4_lengths_Å": [2.303, 2.361], "ωB97M-V_bond_orders": [0.24, 0.21]}], "ωB97M-V_charges_e": {"W": 2.05, "HPO₄": -1.35, "O, on average": -0.72, "H₂O, on average": 0.08, "OH": -0.42}, "the_ligands'_movable_protons_are_on": {"phosphoryl O": 1}, "most_positive_proton": {"on": "O", "ωB97M-V_charge_e": 0.431, "B3LYP-D4_bond_length_Å": 0.973}, "ωB97M-V_levels_eV": {"highest filled": -10.316, "lowest empty": 0.76}, "ωB97M-V_dipole_D": 14.35, "ωB97M-V_SMD_solvation_energy_kJ_per_mol": -352.7, "CCSD_T1_diagnostic": 0.0194, "B3LYP-D4_zero_point_energy_kJ_per_mol": 256.4, "symmetry_number": 1, "searched": {"relaxations by the learned potential": 1320, "constitutions ranked by DFT": 140, "forms that DFT began to relax": 33}, "other_forms": [{"form": "[WO₂(HPO₄)(OH)(H₂O)]⁻", "spin": "singlet", "shape": "octahedral", "donors": {"phosphoryl O of HPO₄": 2, "H₂O": 1, "O": 2, "OH": 1}, "the_ligands'_movable_protons_are_on": {"phosphoryl O": 1}, "free_energy_above_it_with_no_outer_waters_kJ_per_mol": {"ωB97M-V": -8.5, "PBE0-D3(BJ)": -4.9, "r²SCAN-D4": -1.7, "LC-ωPBE-D3(BJ)": -7.9}}, {"form": "[WO₂(HPO₄)(OH)]⁻", "spin": "singlet", "shape": "trigonal bipyramidal", "donors": {"phosphoryl O of HPO₄": 2, "O": 2, "OH": 1}, "the_ligands'_movable_protons_are_on": {"phosphoryl O": 1}, "free_energy_above_it_with_no_outer_waters_kJ_per_mol": {"ωB97M-V": -7.5, "PBE0-D3(BJ)": -9.6, "r²SCAN-D4": 0.2, "LC-ωPBE-D3(BJ)": -10.3}}], "forms_compared_with_outer_waters": {"about": "Each is from its own search, and as DFT left it. Their free energies are by ωB97M-V and the learned potential's vibrations, and are unsure by about 10 kJ/mol. ", "forms": [{"form": "[WO₂(HPO₄)(OH)(H₂O)₂]⁻", "spin": "singlet", "shape": "octahedral", "donors": {"phosphoryl O of HPO₄": 1, "O": 2, "H₂O": 2, "OH": 1}, "the_ligands'_movable_protons_are_on": {"phosphoryl O": 1}, "free_energy_kJ_per_mol": 0}, {"form": "[WO₂(HPO₄)(OH)(H₂O)]⁻", "spin": "singlet", "shape": "octahedral", "donors": {"phosphoryl O of HPO₄": 2, "H₂O": 1, "O": 2, "OH": 1}, "the_ligands'_movable_protons_are_on": {"phosphoryl O": 1}, "free_energy_kJ_per_mol": 6}]}, "its_clusters_with_outer_waters": [{"hydrogen_bonds_given_to_the_outer_waters": 4, "hydrogen_bonds_taken_from_them": 8, "ωB97M-V_charge_on_them_e": -0.05, "B3LYP-D4_bonds_to_the_centre_Å": {"phosphoryl O of HPO₄": [1.98], "O": [1.744, 1.757], "OH": [1.901], "H₂O": [2.257, 2.281]}, "ωB97M-V_chemical_potential_less_that_with_no_outer_waters_kJ_per_mol": -33.5}]}, {"species": "H₃PO₄", "spin": "singlet", "the_ligands'_movable_protons_are_on": {"phosphoryl O": 3}, "most_positive_proton": {"on": "O", "ωB97M-V_charge_e": 0.447, "B3LYP-D4_bond_length_Å": 0.974}, "ωB97M-V_most_negative_donor's_charge_e": -1.07, "ωB97M-V_levels_eV": {"highest filled": -11.411, "lowest empty": 0.732}, "ωB97M-V_dipole_D": 5.22, "ωB97M-V_SMD_solvation_energy_kJ_per_mol": -77.8, "CCSD_T1_diagnostic": 0.0125, "B3LYP-D4_zero_point_energy_kJ_per_mol": 125.3, "symmetry_number": 1, "searched": {"relaxations by the learned potential": 176, "constitutions ranked by DFT": 1, "forms that DFT began to relax": 5}, "its_clusters_with_outer_waters": [{"hydrogen_bonds_given_to_the_outer_waters": 3, "hydrogen_bonds_taken_from_them": 3, "ωB97M-V_charge_on_them_e": 0.23, "ωB97M-V_chemical_potential_less_that_with_no_outer_waters_kJ_per_mol": -22.8}, {"hydrogen_bonds_given_to_the_outer_waters": 3, "hydrogen_bonds_taken_from_them": 5, "ωB97M-V_charge_on_them_e": 0.2, "ωB97M-V_chemical_potential_less_that_with_no_outer_waters_kJ_per_mol": -31.6}, {"hydrogen_bonds_given_to_the_outer_waters": 3, "hydrogen_bonds_taken_from_them": 4, "ωB97M-V_charge_on_them_e": 0.23, "ωB97M-V_chemical_potential_less_that_with_no_outer_waters_kJ_per_mol": -32.0}]}, {"species": "[WO₂(H₂PO₄)₂(OH)(H₂O)]⁻", "spin": "singlet", "coordination_number": 6, "shape": "distorted octahedral", "opposite_each_other": ["H₂O and O", "O and phosphoryl O of H₂PO₄", "OH and phosphoryl O of H₂PO₄"], "bonds_to_the_centre": [{"donor": "phosphoryl O of H₂PO₄", "B3LYP-D4_lengths_Å": [2.029, 2.141], "ωB97M-V_bond_orders": [0.51, 0.36]}, {"donor": "O", "B3LYP-D4_lengths_Å": [1.732, 1.737], "ωB97M-V_bond_orders": [1.68, 1.67]}, {"donor": "OH", "B3LYP-D4_lengths_Å": [1.928], "ωB97M-V_bond_orders": [0.79]}, {"donor": "H₂O", "B3LYP-D4_lengths_Å": [2.432], "ωB97M-V_bond_orders": [0.17]}], "ωB97M-V_charges_e": {"W": 2.06, "H₂PO₄, on average": -0.66, "O, on average": -0.71, "OH": -0.41, "H₂O": 0.11}, "the_ligands'_movable_protons_are_on": {"phosphoryl O": 4}, "most_positive_proton": {"on": "O", "ωB97M-V_charge_e": 0.443, "B3LYP-D4_bond_length_Å": 0.973}, "ωB97M-V_levels_eV": {"highest filled": -10.688, "lowest empty": 0.584}, "ωB97M-V_dipole_D": 6.92, "ωB97M-V_SMD_solvation_energy_kJ_per_mol": -306.6, "CCSD_T1_diagnostic": 0.018, "B3LYP-D4_zero_point_energy_kJ_per_mol": 319.9, "symmetry_number": 0.5, "searched": {"relaxations by the learned potential": 616, "constitutions ranked by DFT": 64, "forms that DFT began to relax": 18}, "other_forms": [{"form": "[WO(HPO₄)(H₂PO₄)(OH)₂]⁻", "spin": "singlet", "shape": "octahedral", "donors": {"phosphoryl O of HPO₄": 2, "phosphoryl O of H₂PO₄": 1, "OH": 2, "O": 1}, "the_ligands'_movable_protons_are_on": {"phosphoryl O": 3}, "free_energy_above_it_with_no_outer_waters_kJ_per_mol": {"ωB97M-V": 24.5, "PBE0-D3(BJ)": 29.1, "r²SCAN-D4": 26.2, "LC-ωPBE-D3(BJ)": 25.0}}], "B3LYP-D4_harmonic_wavenumbers_cm⁻¹": "40 47 55 87 115 128 132 153 162 166 175 199 217 232 239 251 260 268 283 291 352 356 372 383 407 445 475 487 495 501 518 541 602 604 693 763 844 865 870 885 894 931 947 947 992 1009 1044 1074 1147 1153 1209 1268 1587 2782 3158 3303 3751 3755 3790 3792", "B3LYP-D4_atoms_Å": "W 0.000 0.000 0.000; O 1.541 2.220 3.396; P 2.208 1.475 2.281; O 1.369 1.286 1.028; O 2.723 0.046 2.748; O 3.533 2.215 1.807; O -1.276 0.823 1.346; P -1.636 0.941 2.837; O -1.236 -0.258 3.635; O -3.198 1.203 2.806; O -1.041 2.281 3.402; O -0.258 1.142 -1.277; O -1.079 -1.305 -0.386; O 1.628 -0.841 -0.597; O 0.533 -1.307 1.981; H 2.034 -0.649 2.571; H 3.981 2.735 2.496; H -0.132 -1.109 2.701; H -3.630 1.230 3.677; H -0.022 2.291 3.442; H 1.643 -1.811 -0.615; H 0.499 -2.261 1.810", "its_clusters_with_outer_waters": [{"hydrogen_bonds_given_to_the_outer_waters": 4, "hydrogen_bonds_taken_from_them": 9, "ωB97M-V_charge_on_them_e": 0.04, "B3LYP-D4_bonds_to_the_centre_Å": {"phosphoryl O of H₂PO₄": [2.042, 2.136], "O": [1.731, 1.757], "OH": [1.89], "H₂O": [2.396]}, "ωB97M-V_chemical_potential_less_that_with_no_outer_waters_kJ_per_mol": -25.2}], "the_first_cluster's_B3LYP-D4_atoms_Å": "W 0.000 0.000 0.000; O 1.626 1.770 3.641; P 2.184 0.848 2.586; O 1.451 0.934 1.259; O 2.127 -0.664 3.087; O 3.699 1.113 2.293; O -1.206 1.191 1.139; P -1.772 1.455 2.540; O -1.943 0.175 3.324; O -3.099 2.239 2.327; O -0.829 2.471 3.295; O 0.242 1.148 -1.273; O -1.367 -0.949 -0.562; O 1.391 -1.212 -0.407; O -0.151 -1.308 2.001; H 1.256 -1.077 2.794; H 4.323 1.286 3.096; H -0.858 -0.936 2.591; H -3.622 2.481 3.192; H 0.137 2.178 3.456; H 1.476 -2.169 -0.078; H -0.335 -2.285 1.905; O -2.849 -3.109 0.401; H -3.340 -2.617 1.097; H -2.348 -2.396 -0.055; O -3.996 -1.372 2.254; H -4.701 -1.487 2.907; H -3.287 -0.862 2.708; O 3.137 2.441 5.808; H 2.893 1.875 6.556; H 2.512 2.195 5.082; O 4.093 -0.359 -0.271; H 4.139 0.157 0.553; H 3.151 -0.622 -0.332; O 5.214 1.602 4.291; H 4.547 1.887 4.972; H 5.620 0.796 4.644; O -0.671 -3.909 1.705; H -0.874 -4.389 2.522; H -1.541 -3.758 1.236; O -4.084 0.000 -0.246; H -3.162 -0.230 -0.473; H -4.200 -0.414 0.633; O -2.009 4.212 5.206; H -1.492 3.644 4.597; H -1.645 4.032 6.086; O -3.690 0.294 5.471; H -3.003 0.187 4.773; H -3.203 0.296 6.308; O 1.767 -3.642 0.427; H 0.945 -3.877 0.910; H 2.448 -3.468 1.121; O -4.278 2.807 4.511; H -4.169 1.938 4.972; H -3.570 3.378 4.897; O 3.689 -2.860 2.246; H 3.812 -3.420 3.028; H 3.256 -2.048 2.583"}], "run_times": ["a search by a learned potential (OrbMol-v2, with a cheap continuum), with single points by B3LYP-D4 in C-PCM water in PySCF (20 atoms): 281 s on 16 vCPUs (AMD EPYC).", "relaxation of the likeliest forms by B3LYP-D4 in C-PCM water, in PySCF, 6 runs (14 to 17 atoms): 264 to 773 s each on 8 vCPUs (AMD EPYC).", "a search by a learned potential (OrbMol-v2, with a cheap continuum), with single points and forces by B3LYP-D4 in C-PCM water in PySCF, 3 runs (20 to 25 atoms): 407 to 1,002 s each on 16 vCPUs (AMD EPYC, Intel Xeon).", "a search by a learned potential (OrbMol-v2, with a cheap continuum and a closed-shell stand-in for the centre), with single points by B3LYP-D4 in C-PCM water in PySCF (20 atoms): 278 s on 16 vCPUs (AMD EPYC).", "a search by a learned potential (OrbMol-v2, with a cheap continuum and a closed-shell stand-in for the centre), with single points and forces by B3LYP-D4 in C-PCM water in PySCF, 3 runs (20 to 25 atoms): 310 to 1,207 s each on 16 vCPUs (AMD EPYC, Intel Xeon).", "a search by a learned potential (OrbMol-v2, with a cheap continuum), with single points by B3LYP-D4 in C-PCM water in PySCF, 2 runs (3 to 8 atoms): 18 to 64 s each on 8 vCPUs (AMD EPYC).", "relaxation of the likeliest forms by B3LYP-D4 in C-PCM water, in PySCF, 2 runs (3 to 8 atoms): 17 to 136 s each on 4 vCPUs (AMD EPYC).", "vibrations by B3LYP-D4 in C-PCM water, in PySCF, 2 runs (3 to 8 atoms): 5 to 113 s each on 4 vCPUs (AMD EPYC).", "def2-TZVPD single points in PySCF, in four functionals in SMD water, and in ωB97M-V also in C-PCM and a vacuum, 24 runs (3 to 19 atoms): 11 to 1,521 s each on 4 vCPUs (AMD EPYC, Intel Xeon).", "vibrations by B3LYP-D4 in C-PCM water, in PySCF, 5 runs (11 to 22 atoms): 163 to 1,203 s each on 16 vCPUs (AMD EPYC, Intel Xeon).", "a search for forms with more bound waters by a learned potential (OrbMol-v2, with a cheap continuum), with single points by B3LYP-D4 in C-PCM water in PySCF, 2 runs (20 to 25 atoms): 55 to 77 s each on 8 vCPUs (AMD EPYC).", "a search of outer waters by a learned potential (OrbMol-v2, with a cheap continuum), 6 runs (44 to 58 atoms): 648 to 1,120 s each on 32 vCPUs (AMD EPYC, Intel Xeon).", "relaxation with outer waters by B3LYP-D4 in C-PCM water, in PySCF, 7 runs (44 to 53 atoms): 554 to 1,844 s each on 16 vCPUs (AMD EPYC, Intel Xeon).", "a search of outer waters by a learned potential (OrbMol-v2, with a cheap continuum), with a closed-shell stand-in for the centre, 3 runs (50 to 58 atoms): 601 to 1,501 s each on 32 vCPUs (AMD EPYC, Intel Xeon).", "def2-TZVPD single points in PySCF, in three functionals in SMD water, 3 runs (50 to 58 atoms): 808 to 1,645 s each on 32 vCPUs (AMD EPYC).", "vibrations with outer waters by B3LYP-D4 in C-PCM water, in PySCF, 10 runs (44 to 58 atoms): 1,465 to 3,390 s each on 32 vCPUs (AMD EPYC, Intel Xeon).", "def2-TZVPD single points in PySCF, in three functionals in SMD water, 3 runs (44 atoms): 518 to 603 s each on 16 vCPUs (Intel Xeon).", "relaxation of the likeliest forms by B3LYP-D4 in C-PCM water, in PySCF, 2 runs (25 atoms): 854 to 1,093 s each on 16 vCPUs (AMD EPYC).", "def2-TZVPD single points in PySCF, in four functionals in SMD water, and in ωB97M-V also in C-PCM and a vacuum, 5 runs (22 atoms): 716 to 1,168 s each on 8 vCPUs (AMD EPYC, Intel Xeon).", "relaxation with outer waters by B3LYP-D4 in C-PCM water, in PySCF, 2 runs (58 atoms): 1,776 to 1,876 s each on 32 vCPUs (AMD EPYC, Intel Xeon)."]}